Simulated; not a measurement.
{"formula": "La3MnGa5O14", "space_group": "P321", "property": "surface energy and band edges", "of": {"face": "(1 0 -1 1)", "terminations": ["half a plane of O, with Ga at 0.19 Å, 2 O at 0.40 Å and La at 0.52 Å beneath it as cut", "half a plane of O, with La at 0.09 Å, O at 0.22 Å, Ga at 0.74 Å, Ga at 1.01 Å, 3 O at 1.20 Å, O at 1.44 Å, LaMn at 1.83 Å, O at 2.22 Å, 3 O at 2.46 Å, Ga at 2.65 Å, Ga at 2.92 Å, O at 3.44 Å, La at 3.57 Å, 2 O at 3.68 Å and Ga at 3.90 Å beneath it as cut"]}, "method": {"name": "r²SCAN+U (U = 1.7 eV on Mn) on a slab", "program": "dft"}, "notes": ["The cut leaves half of one plane on each side, and a face that ends in a whole plane can have very different values.", "The cut breaks 11.1 La–O (2.49 to 2.85 Å) and 5.6 Ga–O (1.84 Å) bonds per nm², besides 4.2 Ga–O (2.66 Å) contacts, for the two new faces together.", "The slab's two sides differ, so its energy and stress are their means, and any pair of numbers is in the order of the terminations.", "With a U, the d or f electrons at a face may have several states, and no other was sought.", "The slab is bare and stoichiometric. A learned potential (PET-OMat) chose its cut.", "The remaining notes are on the crystal's structure and ground state.", "In our tests on oxides, the gap in r²SCAN with a U missed measured ones by 0.5 eV on average, and was about as often too wide as too narrow.", "r²SCAN+U can choose the wrong magnetic order, or give one to a crystal that really has none."], "caution": "Some of these results are doubtful; see the notes after them.", "structure": {"cell": {"a": 8.22, "c": 5.08}, "sites": [["La", "3e", 0.4203, 0, 0], ["Mn", "1a", 0, 0, 0], ["Ga", "2d", "1/3", "2/3", 0.4688], ["Ga", "3f", 0.7631, 0, 0.5], ["O", "2d", "1/3", "2/3", 0.8233], ["O", "6g", 0.0773, 0.2122, 0.7702], ["O", "6g", 0.1487, 0.6942, 0.3055]], "relaxed_in": "r²SCAN+U (U = 1.7 eV on Mn)", "starting_structure": "a guess, made by putting other elements into another crystal's structure, and relaxing or resizing it with learned potentials", "slab": {"atoms": 230, "thickness_A": 20.7, "surface_cell": {"a": 8.22, "b": 17.49, "gamma": 90.0}}}, "values": {"mean_surface_energy_J_per_m2": null, "ionisation_energy_eV": null, "electron_affinity_eV": null}, "ground_state": {"method": "r²SCAN+U", "program": "dft", "energy_above_hull_meV_per_atom": 0, "magnetic_order": "antiferromagnetic"}, "notes_on_the_results": {"notes": ["As cut, the slab has an electric field inside, from a polar cut or from charge that passes between its sides, and it wasn't relaxed. Another termination of this face needn't have one. Such a field tilts a slab's levels, and makes its energy depend on its thickness. So its figures are unreliable, and none is given as a value."], "on_the_method": {"known_error": "None applies, since it gives no value."}}, "run_times": {"this_property": ["The learned potential PET-OMat, first guess at the structure, which DFT may not use (46 atoms): 12 s on 4 vCPUs (AMD EPYC).", "The learned potential PET-OMat, screening and relaxations of candidate slabs, 6 runs: from 11 s (at most 96 atoms) to 16 min (at most 200 atoms, 5 faces) on 16 vCPUs, summing to 39 min.", "r²SCAN+U relaxation in a fixed cell, 6 runs (spin-polarised, cell with vacuum): from 77 s (138 atoms, 2 k-points, 6 steps) to 15 min (230 atoms, 2 k-points, 8 steps) on 16 vCPUs, summing to 24 min.", "r²SCAN+U single point, 13 runs (spin-polarised): from 38 s (46 atoms, 36 k-points) to 28 min (230 atoms, 6 k-points, cell with vacuum) on 16 vCPUs, summing to 71 min.", "r²SCAN+U single point, 3 runs (spin-polarised): from 4.1 min (46 atoms, 448 k-points) to 89 min (230 atoms, 28 k-points, cell with vacuum) on 32 vCPUs (Intel Xeon), summing to 2.1 h.", "r²SCAN+U single point with band energies, 4 runs (spin-polarised): from 20 s (46 atoms, 18 k-points, bands at 1 k-point) to 32 min (230 atoms, 6 k-points, bands at 14 k-points, cell with vacuum) on 16 vCPUs (Intel Xeon), summing to 75 min.", "HSE06 single point with band energies (46 atoms, 18 k-points, bands at 1 k-point, spin-polarised): 1.7 min on 32 vCPUs (Intel Xeon).", "HSE06 single point, 2 runs (spin-polarised, cell with vacuum): 11 min (92 atoms, 4 k-points) and 17 min (138 atoms, 2 k-points) on 16 vCPUs (Intel Xeon).", "Together these used 130 vCPU-hours.", "These runs were for 5 cuts of its faces together."]}}